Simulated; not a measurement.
{"formula": "BaCeO3", "space_group": "R-3c", "property": "band gap", "method": {"name": "HSE06, without phonons or spin–orbit coupling, but for the values that name the coupling", "program": "dft", "known_error": "In our three tests on gaps that end in an empty f level, HSE06 without spin–orbit coupling lay 0 to 1.1 eV above the measured optical gap."}, "notes": ["The change that spin–orbit coupling makes to the gap is from HSE06 made self-consistent with it."], "values": {"band_gap_eV": 4.13, "gap_type": "direct", "valence_top_at": "Γ", "conduction_bottom_at": "Γ", "least_direct_gap_eV": 4.13, "band_gap_with_spin_orbit_eV": 3.84, "least_direct_gap_with_spin_orbit_eV": 3.84}, "measured": ["Measured on BaCeO3 (perovskite, Pnma): band gap 3.2 eV.", "Measured on BaCeO3 (Pnma): band gap 4.1 eV (optical absorption).", "Measured on BaCeO3 (Pnma): optical gap 3.1 eV (powder, onset of absorption edge, air-annealed, optical transmission).", "Measured on BaCeO3 (Pnma): optical gap 4.1 eV (at an unstated temperature, by optical absorption spectroscopy)."], "structure": {"cell": {"a": 6.273, "c": 15.116}, "sites": [["Ba", "6a", 0, 0, 0.25], ["Ce", "6b", 0, 0, 0], ["O", "18e", 0.4289, 0, 0.25]], "relaxed_in": "r²SCAN", "starting_structure": "a calculated one from the Materials Project"}, "ground_state": {"method": "r²SCAN", "program": "dft", "energy_above_hull_meV_per_atom": 0, "band_gap_eV": 2.52, "magnetic_order": "none"}, "run_times": {"this_property": ["HSE06 single point (10 atoms, 4×4×4 k-mesh): 28 s on 16 vCPUs (Intel Xeon).", "r²SCAN+SOC single point with band energies (10 atoms, 50 k-points, with a search for the band edges over many further k-points): 5 s on one H100 GPU.", "HSE06+SOC single point (10 atoms, 4×4×4 k-mesh): 3.0 min on 16 vCPUs (AMD EPYC).", "Together these used 55 vCPU-minutes and 5 s of an H100."]}}